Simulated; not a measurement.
{"title": "Al dissolved in TaC", "series": ["Al in conducting carbides, between the sites", "Al in conducting carbides, on a metal's site", "Al in conducting carbides, on a non-metal's site", "Guests in TaC, between the sites", "Guests in TaC, on the C site", "Guests in TaC, on the Ta site"], "method": "Plane-wave PAW DFT in our DFT code, in a neutral periodic cell of the ideal crystal, of fixed size, at 0 K, with no zero-point energy or spin–orbit coupling. The learned potentials PET-MAD-S 1.6 and PET-OMat-S 1.0 proposed starting structures, and give none of the values. r²SCAN relaxed them with quicker settings: a 2×2×2 k-mesh, a smearing of 0.2 eV, coarser grids, larger cores for a host's late metals, and plane waves that fade out around 390 eV. r²SCAN's energies are single points at those structures, on a 5×5×5 mesh (interpolated from a coarser one) with that cutoff at 390 eV and a search for lower electronic and magnetic states, and are extrapolated from a smearing of 0.1 eV to none. PBEsol, RPBE and optB86b-vdW gave single points on the coarse mesh, with spin only where r²SCAN has moments and with those structures stretched to each one's own lattice, and take r²SCAN's correction for the mesh. Tantalum has 13 valence electrons.", "definitions": "A solution energy is that of putting one guest atom in the crystal, and is positive where that costs energy. The guest comes from face-centred cubic Al. A removed host atom goes to a reservoir at either of two limits. Each is where the host meets that pure element (body-centred cubic Ta; diamond) or, if that comes first, where the other element's vacancies cost nothing. Each method has its own limits, which are named as in r²SCAN. These are outer bounds, which ignore antisites, the host's other compounds and any that the guest would form. A relaxation volume is by how much the defect would swell a free crystal, from the cell's pressure. The strain energy is roughly what that swelling would take off the solution energy, and hasn't been taken off. A route's highest saddle includes the making of any vacancy, and so is its activation energy in equilibrium, along its easiest direction. Routes and sites that aren't listed aren't compared, and may be lower.", "known_errors": "These solution energies haven't been checked against measurements. Interstitials' barriers in compounds haven't been checked against measurements. In compounds, activation energies were on average 51% off the measured ones, and 9 of 10 were too high. That misses our mark for the values. In tests, a final mesh 1.6 times as dense moved 9 solution energies by 0.03 eV on average (0.9% of their size, and 0.06 eV at most). Cells of twice the size moved 15 solution energies by 0.05 eV on average (1.4% of their size, and 0.19 eV at most). VASP in our DFT code's place moved 9 solution energies by 0.01 eV on average (0.3% of their size, and 0.03 eV at most).", "host": {"name": "TaC", "structure": "rock salt", "space_group": "Fm-3m (225)", "r²SCAN lattice constants, Å": [4.462, 4.462, 4.462], "r²SCAN bulk modulus, GPa": 336, "supercell": "128 sites, at least 12.62 Å from their images", "formation energy, eV per atom": {"r²SCAN": -0.74, "PBEsol": -0.68, "RPBE": -0.65, "optB86b-vdW": -0.7}, "r²SCAN mean Bader charges, e": {"Ta": 2.01, "C": -2.01}, "r²SCAN chemical potentials, in eV from the pure elements'": {"Ta-rich (where C vacancies cost nothing)": {"Ta": -0.85, "C": -0.63}, "C-rich": {"Ta": -1.48, "C": 0.0}}}, "sites": {"on the Ta site": {"solution energy, eV": {"against pure Ta": {"r²SCAN": 1.54, "PBEsol": 1.73, "RPBE": 1.58, "optB86b-vdW": 1.62}, "Ta-rich (where C vacancies cost nothing)": {"r²SCAN": 0.69, "PBEsol": 0.79, "RPBE": 0.69, "optB86b-vdW": 0.82}, "C-rich": {"r²SCAN": 0.06, "PBEsol": 0.37, "RPBE": 0.27, "optB86b-vdW": 0.22}}, "agreement": "r²SCAN, PBEsol, RPBE and optB86b-vdW put its value against pure Ta from 1.54 to 1.73 eV, a spread of 12% of r²SCAN's value.", "in r²SCAN": {"guest's nearest atoms' distances, Å": {"C": [2.19, 2.19, 2.19, 2.19, 2.19, 2.19]}, "guest's Bader charge, e": 2.48, "guest's Bader volume, Å³": 3.7, "guest's moment, μB": 0.0, "relaxation volume, Å³": -2.6, "those distances in the perfect crystal, Å": {"C": [2.23, 2.23, 2.23, 2.23, 2.23, 2.23]}, "guest's distance from the site, Å": 0.0, "largest move of a host atom, Å": 0.04, "strain energy of the fixed cell, eV": 0.01, "atoms around the guest (x y z from it, Å)": "C 0.00 0.00 -2.19; C 0.00 -2.19 0.00; C 0.00 0.00 2.19; C 2.19 0.00 0.00; C -2.19 0.00 0.00; C 0.00 2.19 0.00; Ta 2.22 0.00 2.22; Ta 0.00 2.22 2.22; Ta 0.00 -2.22 -2.22; Ta -2.22 0.00 -2.22; Ta -2.22 -2.22 0.00; Ta 2.22 2.22 0.00; Ta 2.23 0.00 -2.22; Ta 0.00 2.23 -2.22; Ta -2.23 0.00 2.23; Ta 0.00 -2.22 2.23; Ta 2.23 -2.23 0.00; Ta -2.23 2.23 0.00"}}, "on the C site": {"solution energy, eV": {"against pure C": {"r²SCAN": 5.98, "PBEsol": 5.61, "RPBE": 5.57, "optB86b-vdW": 5.6}, "Ta-rich (where C vacancies cost nothing)": {"r²SCAN": 5.35, "PBEsol": 5.18, "RPBE": 5.15, "optB86b-vdW": 5.0}, "C-rich": {"r²SCAN": 5.98, "PBEsol": 5.61, "RPBE": 5.57, "optB86b-vdW": 5.6}}, "agreement": "r²SCAN, PBEsol, RPBE and optB86b-vdW put its value against pure C from 5.57 to 5.98 eV, a spread of 7% of r²SCAN's value.", "in r²SCAN": {"guest's nearest atoms' distances, Å": {"Ta": [2.43, 2.43, 2.43, 2.43, 2.43, 2.43]}, "guest's Bader charge, e": 0.51, "guest's Bader volume, Å³": 10.0, "guest's moment, μB": 0.0, "relaxation volume, Å³": 11.9, "those distances in the perfect crystal, Å": {"Ta": [2.23, 2.23, 2.23, 2.23, 2.23, 2.23]}, "guest's distance from the site, Å": 0.0, "largest move of a host atom, Å": 0.2, "strain energy of the fixed cell, eV": 0.1, "atoms around the guest (x y z from it, Å)": "Ta 0.00 -2.43 0.00; Ta 0.00 0.00 2.43; Ta 0.00 0.00 -2.43; Ta -2.43 0.00 0.00; Ta 2.43 0.00 0.00; Ta 0.00 2.43 0.00; C -2.24 0.00 -2.24; C 0.00 -2.24 -2.24; C -2.24 -2.24 0.00; C 2.24 2.24 0.00; C 0.00 2.24 2.24; C 2.24 0.00 2.24; C 0.00 2.24 -2.24; C 2.24 0.00 -2.24; C 2.24 -2.24 0.00; C -2.24 2.24 0.00; C -2.24 0.00 2.24; C 0.00 -2.24 2.24"}}, "added, as an interstitial": {"solution energy, eV": {"r²SCAN": 8.1, "PBEsol": 8.24, "RPBE": 8.0, "optB86b-vdW": 8.01}, "agreement": "r²SCAN, PBEsol, RPBE and optB86b-vdW put it from 8.00 to 8.24 eV, a spread of 3% of r²SCAN's value.", "in r²SCAN": {"form": "The guest lies off the sites, 1.93 Å from the nearest.", "guest's nearest atoms' distances, Å": {"C": [1.92, 1.92, 1.92, 1.92], "Ta": [2.35, 2.35, 2.35, 2.35]}, "guest's Bader charge, e": 2.34, "guest's Bader volume, Å³": 3.0, "guest's moment, μB": 0.0, "relaxation volume, Å³": 18.5, "atoms around the guest (x y z from it, Å)": "C -1.11 -1.11 -1.11; C 1.11 1.11 -1.11; C 1.11 -1.11 1.11; C -1.11 1.11 1.11; Ta 1.36 1.36 1.36; Ta -1.36 1.36 -1.36; Ta 1.36 -1.36 -1.36; Ta -1.36 -1.36 1.36", "strain energy of the fixed cell, eV": 0.25}}}, "compared": {"Ta-rich (where C vacancies cost nothing)": {"lowest of these sites": {"r²SCAN": "Ta site", "PBEsol": "Ta site", "RPBE": "Ta site", "optB86b-vdW": "Ta site"}, "each route's highest saddle over the guest on its lowest site, eV": {"as an interstitial": {"r²SCAN": 9.91, "PBEsol": 9.92, "RPBE": 9.66, "optB86b-vdW": 9.63}, "by Ta vacancies": {"r²SCAN": 7.68, "PBEsol": 8.56, "RPBE": 7.37, "optB86b-vdW": 8.21}, "by C vacancies": {"r²SCAN": 6.78, "PBEsol": 6.62, "RPBE": 6.44, "optB86b-vdW": 6.37}}, "lowest of these routes": {"r²SCAN": "by C vacancies", "PBEsol": "by C vacancies", "RPBE": "by C vacancies", "optB86b-vdW": "by C vacancies"}}, "C-rich": {"lowest of these sites": {"r²SCAN": "Ta site", "PBEsol": "Ta site", "RPBE": "Ta site", "optB86b-vdW": "Ta site"}, "each route's highest saddle over the guest on its lowest site, eV": {"as an interstitial": {"r²SCAN": 10.54, "PBEsol": 10.35, "RPBE": 10.08, "optB86b-vdW": 10.22}, "by Ta vacancies": {"r²SCAN": 7.05, "PBEsol": 8.13, "RPBE": 6.96, "optB86b-vdW": 7.61}, "by C vacancies": {"r²SCAN": 8.67, "PBEsol": 7.91, "RPBE": 7.69, "optB86b-vdW": 8.15}}, "lowest of these routes": {"r²SCAN": "by Ta vacancies", "PBEsol": "by C vacancies", "RPBE": "by Ta vacancies", "optB86b-vdW": "by Ta vacancies"}}}, "run_times": ["r²SCAN relaxation of the perfect supercell, in our DFT code (128 atoms): 65 s on 16 vCPUs (AMD EPYC).", "r²SCAN single points at the full cutoff, on the fine mesh with a search for lower electronic states, and on the coarse mesh, in our DFT code, 5 runs (128 to 129 atoms): 522 to 910 s each on 16 vCPUs (AMD EPYC).", "single points in PBEsol, RPBE, optB86b-vdW, in our DFT code, 4 runs (128 to 129 atoms): 100 to 279 s each on 8 vCPUs (AMD EPYC).", "relaxations of a reference crystal or molecule in each functional, in our DFT code, 8 runs (1 to 8 atoms): 4 to 22 s each on 8 vCPUs (AMD EPYC, Intel Xeon).", "a search for single sites' forms with the learned potential PET-OMat-S 1.0, which only proposes structures, 2 runs (128 atoms): 49 to 68 s each on 4 vCPUs (AMD EPYC, Intel Xeon).", "r²SCAN relaxations of one site, in our DFT code, 2 runs (128 atoms): 79 to 133 s each on 8 vCPUs (AMD EPYC).", "a search for forms and paths with the learned potential PET-OMat-S 1.0, which only proposes structures (129 atoms): 525 s on 8 vCPUs (Intel Xeon).", "a stretch of the search for the lowest path, which is many r²SCAN relaxations and elastic bands, in our DFT code (129 atoms): 988 s on 16 vCPUs (AMD EPYC).", "single points in HSE06, in our DFT code (129 atoms): 37 s on one H200."]}